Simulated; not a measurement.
{"property": "how strain changes a hop's barrier", "host": "fcc Ir", "formula": "Ir", "defect": "Ta on a site of Ir paired with a vacancy of Ir", "symbol": "Ta_Ir–v_Ir", "method": "Plane-wave PAW DFT, in a supercell of 108 sites with 4×4×4 k-points, Methfessel–Paxton smearing of 0.2 eV and the defect's own symmetry, at 0 K and without vibrations, dispersion or spin–orbit coupling. The starts are the lowest form and the highest saddle of the lowest path for long-range travel that a search with elastic bands had found in r²SCAN, without strain and with an older build. That path keeps the vacancy within 3.9 Å of the guest. PBEsol relaxed the atoms to 0.005 eV/Å without strain, and to 0.01 at each strain of the series. The saddle, to twice those forces, came from a minimum-mode search on 2×2×2 k-points that tested its curvature and order once but not its ends, and was mostly followed by relaxations across that mode and our own Newton steps along it. r²SCAN and RPBE each moved the atoms again, without strain. Each method has its own lattice and elastic constants, and its cutoff's middle is 390 eV in PBEsol, 570 eV in r²SCAN and 390 eV in RPBE. Each relaxed cell was searched for lower electronic states of that symmetry. A strained one starts from the unstrained structure and magnetic order, so another form may come lower under strain. Dipoles come from the stress less the perfect supercell's, averaged over the defect's own symmetry.", "known_error": "This kind missed its check against measurements. The main methods missed five measured migration volumes, all small and four of them in metals, by 93% of their mean size on average, and one in its sign. PBEsol came within 15% on average of ten activation volumes of diffusion in Cu, Ag, Au and Al, but those are mostly the vacancy's formation. Five interstitials' anisotropies at rest in bcc metals came within 4% on average, though four were measured only as one range. No compound or saddle's anisotropy was checked. The k-mesh suits the barrier and the migration volume, in which its error mostly cancels, but is coarse for each state's own relaxation volume and dipole. ", "definitions": "Strain and stress are positive in tension. The conventional cell's a lies along x and its b in the plane of x and y, and tensors are listed as xx, yy, zz, yz, xz and xy. The elastic dipole is minus the formation energy's slope in the strain, with the atoms' chemical potentials fixed. The relaxation volume is that energy's slope in the pressure, where 1 Å³ is 6.24 meV/GPa. It's the crystal's change of volume at a fixed number of sites. An atom's listed neighbours are only its nearest, and may leave out bonds that are over about a tenth longer. So these volumes and the series leave out the new site that a vacancy's atom may take elsewhere, which its formation volume and enthalpy would include. The barrier is the saddle's energy over the lowest form's, which needn't lie beside it, and leaves out the defect's formation. The migration dipole is the saddle's less the mean over the lowest form's orientations, and a positive migration volume means that pressure raises the barrier. Under biaxial strain the crystal is a film on the named plane with a free face, and under uniaxial stress a bar along the named direction with free sides, both by linear elasticity. Slopes are for the printed orientation under each equivalent plane or direction. The series takes at each sign the one that lowers the energy most, as if the defect could turn, and does so for the form and the saddle separately, so it gives the easiest copy of this hop, which needn't be enough for long-range travel. The barrier's slopes hold only while a strain splits the lowest form's orientations by less than kT.", "notes": ["Another form lay within 0.15 eV of the lowest, and could fall below it under strain."], "host_crystal": {"space_group": "Fm-3m", "a_b_c_Å": {"PBEsol": [3.83, 3.83, 3.83], "r²SCAN": [3.845, 3.845, 3.845], "RPBE": [3.886, 3.886, 3.886]}, "volume_per_atom_Å3": {"PBEsol": 14.05, "r²SCAN": 14.21, "RPBE": 14.67}, "bulk_modulus_GPa": {"PBEsol": 387, "r²SCAN": 378, "RPBE": 332}, "elastic_constants_in_PBEsol_GPa": {"C11": 649, "C12": 257, "C44": 286}}, "lowest_form": {"structure_in_PBEsol": {"point_group_within_0.04_Å": "mm2", "in_words": "One Ta has 11 Ir at 2.67 to 2.77 Å, and lies on a site of Ir, which in the perfect crystal has 12 neighbours at a mean 2.71 Å. A site of Ir, which in the perfect crystal has 12 neighbours at a mean 2.71 Å, is empty, with 1 Ta at 2.62 Å and 11 Ir at 2.67 to 2.69 Å from its middle.", "nearest_atoms_Å": ["Ta -0.93 -0.93 0.00", "Ir -0.96 2.81 0.00", "Ir 2.81 -0.96 0.00", "Ir 0.93 -0.97 1.91", "Ir -0.97 0.93 1.91", "Ir 0.93 -0.97 -1.91", "Ir -0.97 0.93 -1.91", "Ir 0.93 2.82 1.89", "Ir 2.82 2.82 0.00", "Ir 2.82 0.93 1.89", "Ir 0.93 2.82 -1.89", "Ir 2.82 0.93 -1.89", "Ir -2.88 0.93 0.00", "Ir 0.93 -2.88 0.00", "Ir -2.90 -0.99 1.91", "Ir -0.99 -2.90 1.91", "Ir -2.90 -0.99 -1.91", "Ir -0.99 -2.90 -1.91", "Ir -2.88 -2.88 0.00"]}, "Bader_charges_and_volumes_in_PBEsol": "Ta +1.61 e and 11.7 Å³", "elastic_dipole_eV": {"PBEsol": [-6.8, -6.8, -4.6, 0.0, 0.0, -1.8], "r²SCAN": [-6.6, -6.6, -4.4, 0.0, 0.0, -1.9], "RPBE": [-5.9, -5.9, -3.8, 0.0, 0.0, -1.7]}, "relaxation_volume_Å3": {"PBEsol": -2.5, "r²SCAN": -2.5, "RPBE": -2.5}}, "saddle": {"structure_in_PBEsol": {"point_group_within_0.04_Å": "m", "in_words": "One Ta has 12 Ir at 2.66 to 2.88 Å, and lies on a site of Ir, which in the perfect crystal has 12 neighbours at a mean 2.71 Å. One Ir lies between the sites, with 4 Ir at 2.48 to 2.49 Å. A site of Ir, which in the perfect crystal has 12 neighbours at a mean 2.71 Å, is empty, with 1 Ta at 2.57 Å and 10 Ir at 2.58 to 2.84 Å from its middle. A site of Ir, which in the perfect crystal has 12 neighbours at a mean 2.71 Å, is empty, with 11 Ir at 2.57 to 2.84 Å from its middle.", "nearest_atoms_Å": ["Ta -2.07 -0.65 0.00", "Ir 0.68 0.22 0.00", "Ir 1.69 1.19 2.04", "Ir 1.69 1.19 -2.04", "Ir -0.29 -0.77 2.06", "Ir -0.29 -0.77 -2.06", "Ir -0.18 -2.54 0.00", "Ir 1.59 2.97 0.00", "Ir 3.50 1.12 0.00", "Ir -2.16 1.18 1.93", "Ir -2.16 1.18 -1.93", "Ir -2.15 3.05 0.00", "Ir 3.55 -2.63 0.00", "Ir -0.28 3.08 1.91", "Ir 3.56 -0.76 1.91", "Ir -0.28 3.08 -1.91", "Ir 3.56 -0.76 -1.91", "Ir 1.68 -2.65 1.91", "Ir 1.68 -2.65 -1.91", "Ir -4.07 1.18 0.00"]}, "Bader_charges_and_volumes_in_PBEsol": "Ta +1.60 e and 11.5 Å³; Ir -0.03 e and 17.1 Å³", "elastic_dipole_eV": {"PBEsol": [-3.3, -6.9, 14.9, 0.0, 0.0, -5.0], "r²SCAN": [-2.2, -6.3, 15.4, 0.0, 0.0, -5.2], "RPBE": [-2.3, -5.7, 14.1, 0.0, 0.0, -4.8]}, "relaxation_volume_Å3": {"PBEsol": 0.7, "r²SCAN": 1.0, "RPBE": 1.0}}, "hop": {"largest_moves_between_its_ends": "Ir by (-1.9, 1.9, 0.0) Å", "barrier_eV": {"PBEsol": 2.72, "r²SCAN": 2.64, "RPBE": 2.45}, "migration_dipole_eV": {"PBEsol": [2.8, -0.8, 21.0, 0.0, 0.0, -5.0], "r²SCAN": [3.7, -0.5, 21.2, 0.0, 0.0, -5.2], "RPBE": [2.9, -0.5, 19.3, 0.0, 0.0, -4.8]}, "migration_volume_Å3": {"PBEsol": 3.2, "r²SCAN": 3.4, "RPBE": 3.5}, "slopes_of_the_barrier": {"meV_per_%_of_biaxial_strain": {"(1 1 1), (1 1 -1)": {"PBEsol": -165, "r²SCAN": -174, "RPBE": -156}, "(1 -1 -1), (1 -1 1)": {"PBEsol": -64, "r²SCAN": -68, "RPBE": -61}}, "meV_per_%_of_strain_under_uniaxial_stress": {"[1 0 0]": {"PBEsol": 29, "r²SCAN": 21, "RPBE": 24}, "[0 1 0]": {"PBEsol": 75, "r²SCAN": 75, "RPBE": 67}, "[0 0 1]": {"PBEsol": -204, "r²SCAN": -203, "RPBE": -187}}}, "classical_rates_with_an_assumed_prefactor_of_1e13_per_s": {"at_400_°C": {"log10_of_hops_per_s": {"PBEsol": -7.3, "r²SCAN": -6.7, "RPBE": -5.3}, "factor_at_1_GPa_of_pressure": {"PBEsol": 0.71, "r²SCAN": 0.69, "RPBE": 0.69}, "range_of_the_methods_in_decades": 2.0}}}, "agreement_of_the_methods": "Each of the defect's volumes and slopes has 3 methods. Of the 8 that aren't close to zero, they agree on every sign, and their range is a median 11% of the largest size.", "series_in_PBEsol": {"hydrostatic_pressure": {"volume_change_%": [-1.5, 0.0, 1.5], "pressure_GPa": [6.04, 0.0, -5.57], "lowest_form": {"mean_distance_from_Ta_to_its_11_nearest_Ir_Å": [2.698, 2.712, 2.725], "mean_distance_from_an_empty_site_of_Ir_to_its_neighbours_Å": [2.657, 2.674, 2.691]}, "saddle": {"mean_distance_from_Ta_to_its_12_nearest_Ir_Å": [2.732, 2.746, 2.759], "mean_distance_from_an_empty_site_of_Ir_to_its_neighbours_less_any_that_has_left_its_site_Å": [2.708, 2.724, 2.74]}, "barrier_eV": [2.834, 2.717, 2.603]}, "biaxial_strain_on_(1 1 1)_unless_another_is_named": {"strain_%": [-2.0, -1.0, 0.0, 1.0, 2.0], "stress_GPa": [-19.63, -9.21, 0.0, 8.11, 15.22], "volume_change_per_unit_strain": 1.49, "lowest_form": {"plane": ["(1 -1 -1)", "(1 -1 -1)", null, "(1 1 1)", "(1 1 1)"], "mean_distance_from_Ta_to_its_11_nearest_Ir_Å": [2.687, 2.7, 2.712, 2.727, 2.742], "mean_distance_from_an_empty_site_of_Ir_to_its_neighbours_Å": [2.641, 2.657, 2.674, 2.69, 2.709]}, "saddle": {"plane": ["(1 -1 -1)", "(1 -1 -1)", null, "(1 1 1)", "(1 1 1)"], "mean_distance_from_Ta_to_its_12_nearest_Ir_Å": [2.72, 2.733, 2.746, 2.76, 2.774], "mean_distance_from_an_empty_site_of_Ir_to_its_neighbours_less_any_that_has_left_its_site_Å": [2.691, 2.707, 2.724, 2.739, 2.755]}, "barrier_eV": [2.817, 2.784, 2.717, 2.566, 2.4]}, "uniaxial_stress_along_[1 0 0]_unless_another_is_named": {"strain_%": [-1.0, 0.0, 1.0], "stress_GPa": [-5.1, 0.0, 4.96], "volume_change_per_unit_strain": 0.43, "lowest_form": {"direction": ["[1 0 0]", null, "[0 0 1]"], "mean_distance_from_Ta_to_its_11_nearest_Ir_Å": [2.709, 2.712, 2.718], "mean_distance_from_an_empty_site_of_Ir_to_its_neighbours_Å": [2.669, 2.674, 2.679]}, "saddle": {"direction": ["[0 1 0]", null, "[0 0 1]"], "mean_distance_from_Ta_to_its_12_nearest_Ir_Å": [2.744, 2.746, 2.751], "mean_distance_from_an_empty_site_of_Ir_to_its_neighbours_less_any_that_has_left_its_site_Å": [2.718, 2.724, 2.729]}, "barrier_eV": [2.642, 2.717, 2.532]}}, "run_times": ["PBEsol relaxation and search for lower states of the perfect supercell, in the DFT code (108 atoms): 64 s on 32 vCPUs (AMD EPYC).", "PBEsol relaxation and search for lower states, in the DFT code (107 atoms): 593 s on 32 vCPUs (Intel Xeon).", "PBEsol relaxations and searches for lower states under strain of the perfect supercell, in the DFT code, 6 runs (108 atoms): 132 to 537 s each on 32 vCPUs (AMD EPYC).", "PBEsol relaxations and searches for lower states under strain, in the DFT code, 3 runs (107 atoms): 1,027 to 4,014 s each on 32 vCPUs (AMD EPYC, Intel Xeon).", "PBEsol saddle search, in the DFT code (107 atoms): 518 s on 32 vCPUs (AMD EPYC).", "PBEsol saddle search and search for lower states, in the DFT code (107 atoms): 1,829 s on 32 vCPUs (Intel Xeon).", "PBEsol saddle searches and searches for lower states under strain, in the DFT code, 3 runs (107 atoms): 3,515 to 5,849 s each on 32 vCPUs (Intel Xeon).", "r²SCAN relaxation and search for lower states of the perfect supercell, in the DFT code (108 atoms): 136 s on 32 vCPUs (AMD EPYC).", "r²SCAN relaxation and search for lower states, in the DFT code (107 atoms): 3,057 s on 32 vCPUs (Intel Xeon).", "r²SCAN saddle search and search for lower states, in the DFT code (107 atoms): 4,606 s on 32 vCPUs (Intel Xeon).", "RPBE relaxation and search for lower states of the perfect supercell, in the DFT code (108 atoms): 66 s on 32 vCPUs (AMD EPYC).", "RPBE relaxation and search for lower states, in the DFT code (107 atoms): 1,087 s on 32 vCPUs (Intel Xeon).", "RPBE saddle search and search for lower states, in the DFT code (107 atoms): 3,333 s on 32 vCPUs (Intel Xeon)."]}